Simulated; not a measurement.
{"molecule": "Ir(C5Me5)(CO)2", "what": "How dicarbonyl(pentamethylcyclopentadienyl)iridium ionises, takes up an electron and breaks into ions, in the gas", "formula": "C12H15IrO2", "ligands": {"C5Me5": "pentamethylcyclopentadienyl", "CO": "carbonyl"}, "about": "Each species is calculated as one molecule in vacuum, in its lowest form found. Molecules are chosen to fill series, and some have never been made.", "series": ["The ions of Ir(CO)2X, in the gas", "The ions of Ir(C5Me5)(CO)ₙ, in the gas", "Ions by the loss of X from Ir(CO)2X, in the gas", "Ions by the loss of C5Me5 from Ir(C5Me5)(CO)ₙ, in the gas", "Ions by the loss of CO from Ir(CO)2X, in the gas"], "method": {"program": "PySCF 2.15.1, with density fitting. Our own code converges most of its orbitals, by direct minimisation, moves the atoms, and does some of its sums in a faster order.", "structures": "Relaxed in ωB97X-D3(BJ) and def2-TZVP (def2-SVP on C and H past 12 atoms), with core potentials beyond Kr, and with diffuse s and p functions for an anion. Differences of its forces gave the harmonic vibrations. Hirshfeld's charges and spins rest on spherical, spin-restricted Hartree–Fock atoms in their ground configurations, with fractional fillings.", "search": "A neutral's shapes, conformers and spins were searched with the learned potential OrbMol-v2, and then with DFT. Each ion was relaxed in its likely spins, first in def2-SVP, from the neutral's structure, from forms that the potential proposed and, with up to 8 atoms, from stretched and bent ones. It's the lowest form that any start reached, even if its bonds changed. Other isomers weren't searched for, and may lie lower.", "energies": "Differences of single points on those structures, with all electrons and scalar relativity (X2C), in x2c-TZVPPall with diffuse s, p and d functions (on H, x2c-TZVPall with a diffuse s). Each electronic state is the lowest found in ωB97X-D3(BJ), and the other methods start from it. Open shells are unrestricted, and so is a singlet where that was found to lower it. The main method is ωB97M-V, whose VV10 term is added after convergence, and B2GP-PLYP is a double hybrid. Each species has the spin that is lowest in ωB97M-V, unless all three other functionals put another lower. PBE0, and r²SCAN more so, tend to spread a hole or an extra electron too widely, which makes such ions too stable. An anion counts only if it holds its electron, in ωB97M-V and at its own structure, since the energy of one that doesn't depends on the basis.", "shared_terms": "Every method's value includes the same spin–orbit shift, from two-component X2C with Boettger's screening, in a split-valence basis, with 30% exact and 70% non-collinear Slater exchange, whose spin part is scaled where a transition metal's spin would otherwise change. In tests that scaling itself lowered a state by up to 0.14 eV (2% of an ionisation energy), and which states had it isn't recorded. The shift can also miss much of a degenerate level's lowering, which matters most in small radicals of heavy metals. Adiabatic values and thresholds are for 0 K, with the same unscaled zero-point energies. Vertical ones have none. An affinity is positive where the anion lies below the neutral.", "neutrals_whose_search_was_refined_in_PBE0-D3(BJ)_in_dft": ["Ir(C5Me5)(CO)2", "Ir(CO)2", "C5Me5", "Ir(C5Me5)(CO)", "CO"]}, "checks_against_measurements": ["On 24 measured vertical ionisation energies of transition metals' compounds (d⁰ and d¹⁰ halides and oxides, metallocenes and two carbonyls), ωB97M-V is off by a mean of 0.22 eV (2.3%), which passes the limit of 5% that was set beforehand, as do its trends. It had no case like this one, so this counts as unchecked.", "On 23 measured adiabatic ionisation energies of transition metals' compounds (small oxides, carbonyls, Cp compounds and three monofluorides), ωB97M-V is off by a mean of 0.22 eV (2.9%), which passes the limit of 5% that was set beforehand, as do its trends. It had no case like this one, so this counts as unchecked.", "On 36 measured adiabatic electron affinities of transition metals' compounds (mostly oxides and carbonyls, with only two halides), ωB97M-V is off by a mean of 0.20 eV (9.8%), which passes the limit of 12% that was set beforehand, as do its trends. It had no case like this one, so this counts as unchecked.", "On 14 measured vertical detachment energies (two thirds of them of metal halides' closed-shell anions), ωB97M-V is off by a mean of 0.13 eV (2.7%), but that is too few to judge. It gave no value for 1 more. Its mean signed error is -2.0%, and its largest is 0.22 eV. Its differences between related molecules are 17% off, and 5 of the 5 that are clearly not zero have the right sign. The other methods' mean errors are PBE0-D3(BJ) 11.1% on 14, r²SCAN-D4 15.0% on 14, B2GP-PLYP-D3(BJ) 5.4% on 14, CCSD(T) 1.2% on 14.", "On 16 measured thresholds of dissociative ionisation (of halomethanes, three hydrides and three carbonyls), ωB97M-V is off by a mean of 0.25 eV (2.1%), which passes the limit of 3% that was set beforehand, as do its trends. It had no case like this one, so this counts as unchecked.", "Vertical affinities and the other thresholds have no check of their own."], "check_of_the_search": "120 of these molecules, of up to 25 atoms, were drawn at random and calculated again from other starts, with twice the search. Of 63 main-group ones, 59 kept their ionisation energies and adiabatic affinity within 0.05 eV (about 0.5% of an ionisation energy), and in 1 a value changed by over 0.2 eV or only one search found the ion. Of 57 with a transition metal, 54 kept their ionisation energies and adiabatic affinity within 0.05 eV (about 0.5% of an ionisation energy), and in none a value changed by over 0.2 eV or only one search found the ion.", "check_in_a_second_code": "Psi4 1.11 repeated ωB97M-V's single points for 56 small molecules drawn at random, from its own first guess and with no search for the electronic state. Of 99 adiabatic ionisation energies and affinities, 88 agree within 0.02 eV (about 0.2% of an ionisation energy, or 1% of an affinity), and 9 differ by over 0.1 eV. In 8 of those Psi4's total energies are the higher, as they would be if it stopped in a higher state. The median difference is 0.3 meV. ", "doubts": ["Some of these results are doubtful; see the notes after them."], "ionisation": {"vertical_ionisation_energy": {"eV": {"ωB97M-V": 6.9, "PBE0-D3(BJ)": 6.84, "r²SCAN-D4": 6.77, "B2GP-PLYP-D3(BJ)": 6.92}, "agreement": "They agree on its sign, and span 0.15 eV (2% of ωB97M-V's).", "of_which_eV": {"spin–orbit": -0.01}}, "adiabatic_ionisation_energy": {"eV": {"ωB97M-V": 6.64, "PBE0-D3(BJ)": 6.67, "r²SCAN-D4": 6.67, "B2GP-PLYP-D3(BJ)": 6.77}, "agreement": "They agree on its sign, and span 0.13 eV (2% of ωB97M-V's).", "of_which_eV": {"zero-point": -0.01, "spin–orbit": -0.03}}, "the_ion's_relaxation_from_the_neutral's_structure_in_ωB97M-V_eV": -0.24, "the_orbital_that_is_emptied_in_ωB97M-V": {"percent_on": {"C 2p": 60, "Ir 5d": 19, "O 2p": 12, "H 1s": 5}, "rms_radius_Å": 2.3, "without_that_electron_it_is_a": "doublet"}}, "attachment": {"adiabatic_electron_affinity": {"eV": {"ωB97M-V": -0.09, "PBE0-D3(BJ)": 0.06, "r²SCAN-D4": 0.29, "B2GP-PLYP-D3(BJ)": 0.13}, "agreement": "They disagree on its sign, and span 0.38 eV (422% of ωB97M-V's).", "of_which_eV": {"zero-point": 0.14, "spin–orbit": -0.01}}, "anion's_vertical_detachment_energy": {"eV": {"ωB97M-V": 0.9, "PBE0-D3(BJ)": 0.99, "r²SCAN-D4": 1.05, "B2GP-PLYP-D3(BJ)": 1.0}, "agreement": "They agree on its sign, and span 0.15 eV (17% of ωB97M-V's).", "of_which_eV": {"spin–orbit": 0.01}}, "the_extra_electron's_orbital_in_the_relaxed_anion_in_ωB97M-V": {"percent_on": {"C 2p": 44, "Ir 5d": 23, "O 2p": 12, "C 2s": 10, "beyond the free atoms' filled and partly filled shells": 8}, "rms_radius_Å": 2.3, "without_that_electron_it_is_a": "singlet"}, "notes": ["At the neutral's structure, Ir(C5Me5)(CO)2⁻ isn't bound in these calculations, so no vertical affinity is given.", "In ωB97M-V the anion lies above the neutral and a free electron, so it's at best metastable.", "With its dipole of 4.7 D in ωB97M-V, the neutral may hold an electron very weakly at its own structure, farther out than these bases reach."]}, "breaking": {"a_threshold_is": "The least energy that an electron has to bring, for two parts at rest in their lowest forms. An ion can appear later than that, since no barrier or rate of breaking is calculated, and attachment happens only at the molecule's resonances, which aren't calculated either. A negative threshold means that the step gives out energy. To break a bond into neutrals or an ion pair, an electron usually has to excite the molecule first, which can take several eV more than the energy given. Only the breaks that are listed were calculated, and another, such as one within a ligand or the loss of H2 or HX, may need less.", "breaks": [{"parts": [{"species": "Ir(CO)2", "name": "dicarbonyliridium", "spins": {"Ir(CO)2": "doublet", "Ir(CO)2⁺": "singlet", "Ir(CO)2⁻": "singlet"}, "in_ωB97M-V_eV": {"adiabatic ionisation energy": 8.48, "adiabatic electron affinity": 1.62}}, {"species": "C5Me5", "name": "pentamethylcyclopentadienyl radical", "spins": {"C5Me5": "doublet", "C5Me5⁺": "triplet", "C5Me5⁻": "singlet"}, "in_ωB97M-V_eV": {"adiabatic ionisation energy": 6.84, "adiabatic electron affinity": 1.26}}], "thresholds": [{"bond dissociation energy at 0 K": "Ir(C5Me5)(CO)2 → Ir(CO)2 + C5Me5", "eV": {"ωB97M-V": 4.07, "PBE0-D3(BJ)": 4.14, "r²SCAN-D4": 4.08, "B2GP-PLYP-D3(BJ)": 4.58}, "agreement": "They agree on its sign, and span 0.51 eV (13% of ωB97M-V's).", "of_which_eV": {"zero-point": -0.18, "spin–orbit": -0.21}}, {"dissociative ionisation": "e⁻ + Ir(C5Me5)(CO)2 → Ir(CO)2⁺ + C5Me5 + 2 e⁻", "eV": {"ωB97M-V": 12.55, "PBE0-D3(BJ)": 12.6, "r²SCAN-D4": 12.58, "B2GP-PLYP-D3(BJ)": 13.1}, "agreement": "They agree on its sign, and span 0.55 eV (4% of ωB97M-V's).", "of_which_eV": {"zero-point": -0.15, "spin–orbit": 0.07}, "dissociation_energy_of_Ir(C5Me5)(CO)2⁺_into_these_in_ωB97M-V_eV": 5.9}, {"dissociative ionisation": "e⁻ + Ir(C5Me5)(CO)2 → Ir(CO)2 + C5Me5⁺ + 2 e⁻", "eV": {"ωB97M-V": 10.91, "PBE0-D3(BJ)": 10.84, "r²SCAN-D4": 10.68, "B2GP-PLYP-D3(BJ)": 11.29}, "agreement": "They agree on its sign, and span 0.61 eV (6% of ωB97M-V's).", "of_which_eV": {"zero-point": -0.16, "spin–orbit": -0.21}, "dissociation_energy_of_Ir(C5Me5)(CO)2⁺_into_these_in_ωB97M-V_eV": 4.26}, {"dissociative attachment": "e⁻ + Ir(C5Me5)(CO)2 → Ir(CO)2⁻ + C5Me5", "eV": {"ωB97M-V": 2.44, "PBE0-D3(BJ)": 2.1, "r²SCAN-D4": 1.82, "B2GP-PLYP-D3(BJ)": 2.21}, "agreement": "They agree on its sign, and span 0.62 eV (25% of ωB97M-V's).", "of_which_eV": {"zero-point": -0.19, "spin–orbit": 0.08}, "dissociation_energy_of_Ir(C5Me5)(CO)2⁻_into_these_in_ωB97M-V_eV": 2.35}, {"dissociative attachment": "e⁻ + Ir(C5Me5)(CO)2 → Ir(CO)2 + C5Me5⁻", "eV": {"ωB97M-V": 2.8, "PBE0-D3(BJ)": 2.95, "r²SCAN-D4": 2.92, "B2GP-PLYP-D3(BJ)": 3.26}, "agreement": "They agree on its sign, and span 0.46 eV (16% of ωB97M-V's).", "of_which_eV": {"zero-point": -0.23, "spin–orbit": -0.21}, "dissociation_energy_of_Ir(C5Me5)(CO)2⁻_into_these_in_ωB97M-V_eV": 2.71}, {"ion pair": "e⁻ + Ir(C5Me5)(CO)2 → Ir(CO)2⁻ + C5Me5⁺ + e⁻", "eV": {"ωB97M-V": 9.28, "PBE0-D3(BJ)": 8.8, "r²SCAN-D4": 8.43, "B2GP-PLYP-D3(BJ)": 8.92}, "agreement": "They agree on its sign, and span 0.85 eV (9% of ωB97M-V's).", "of_which_eV": {"zero-point": -0.17, "spin–orbit": 0.08}}]}, {"parts": [{"species": "Ir(C5Me5)(CO)", "name": "carbonyl(pentamethylcyclopentadienyl)iridium", "spins": {"Ir(C5Me5)(CO)": "triplet", "Ir(C5Me5)(CO)⁺": "doublet", "Ir(C5Me5)(CO)⁻": "doublet"}, "in_ωB97M-V_eV": {"adiabatic ionisation energy": 6.12, "adiabatic electron affinity": 1.29}}, {"species": "CO", "name": "carbon monoxide", "spins": {"CO": "singlet", "CO⁺": "doublet"}, "in_ωB97M-V_eV": {"adiabatic ionisation energy": 14.21}, "notes": ["No form of CO⁻ was found that holds its electron and lies less than 1 eV above CO, in ωB97X-D3(BJ) and without zero-point energy."]}], "thresholds": [{"bond dissociation energy at 0 K": "Ir(C5Me5)(CO)2 → Ir(C5Me5)(CO) + CO", "eV": {"ωB97M-V": 2.76, "PBE0-D3(BJ)": 3.02, "r²SCAN-D4": 3.01, "B2GP-PLYP-D3(BJ)": 3.15}, "agreement": "They agree on its sign, and span 0.39 eV (14% of ωB97M-V's).", "of_which_eV": {"zero-point": -0.13, "spin–orbit": -0.07}}, {"dissociative ionisation": "e⁻ + Ir(C5Me5)(CO)2 → Ir(C5Me5)(CO)⁺ + CO + 2 e⁻", "eV": {"ωB97M-V": 8.88, "PBE0-D3(BJ)": 9.14, "r²SCAN-D4": 9.23, "B2GP-PLYP-D3(BJ)": 9.23}, "agreement": "They agree on its sign, and span 0.35 eV (4% of ωB97M-V's).", "of_which_eV": {"zero-point": -0.12, "spin–orbit": -0.08}, "dissociation_energy_of_Ir(C5Me5)(CO)2⁺_into_these_in_ωB97M-V_eV": 2.24}, {"dissociative ionisation": "e⁻ + Ir(C5Me5)(CO)2 → Ir(C5Me5)(CO) + CO⁺ + 2 e⁻", "eV": {"ωB97M-V": 16.98, "PBE0-D3(BJ)": 17.0, "r²SCAN-D4": 16.85, "B2GP-PLYP-D3(BJ)": 17.18}, "agreement": "They agree on its sign, and span 0.33 eV (2% of ωB97M-V's).", "of_which_eV": {"zero-point": -0.13, "spin–orbit": -0.07}, "dissociation_energy_of_Ir(C5Me5)(CO)2⁺_into_these_in_ωB97M-V_eV": 10.33}, {"dissociative attachment": "e⁻ + Ir(C5Me5)(CO)2 → Ir(C5Me5)(CO)⁻ + CO", "eV": {"ωB97M-V": 1.48, "PBE0-D3(BJ)": 1.74, "r²SCAN-D4": 1.68, "B2GP-PLYP-D3(BJ)": 1.63}, "agreement": "They agree on its sign, and span 0.26 eV (18% of ωB97M-V's).", "of_which_eV": {"zero-point": -0.19, "spin–orbit": -0.04}, "dissociation_energy_of_Ir(C5Me5)(CO)2⁻_into_these_in_ωB97M-V_eV": 1.38}, {"ion pair": "e⁻ + Ir(C5Me5)(CO)2 → Ir(C5Me5)(CO)⁻ + CO⁺ + e⁻", "eV": {"ωB97M-V": 15.69, "PBE0-D3(BJ)": 15.71, "r²SCAN-D4": 15.52, "B2GP-PLYP-D3(BJ)": 15.66}, "agreement": "They agree on its sign, and span 0.19 eV (1% of ωB97M-V's).", "of_which_eV": {"zero-point": -0.19, "spin–orbit": -0.04}}]}], "notes": ["In ωB97M-V the lowest dissociative ionisation here is e⁻ + Ir(C5Me5)(CO)2 → Ir(C5Me5)(CO)⁺ + CO + 2 e⁻, at 8.88 eV. It's the lowest in the other methods too.", "In ωB97M-V the lowest dissociative attachment here is e⁻ + Ir(C5Me5)(CO)2 → Ir(C5Me5)(CO)⁻ + CO, at 1.48 eV. It's the lowest in the other methods too."]}, "structures": [{"species": "Ir(C5Me5)(CO)2", "spin": "singlet", "in_ωB97X-D3(BJ)": {"parts": [{"part": "Ir", "count": 1, "Hirshfeld_charge_e": 0.04}, {"part": "C5Me5", "count": 1, "distances_Å": {"Ir–C": [2.227, 2.228, 2.271, 2.278, 2.279]}, "Hirshfeld_charge_e": 0.1}, {"part": "CO", "count": 2, "distances_Å": {"Ir–C": 1.86}, "Hirshfeld_charge_e": -0.07}], "angles_degrees": {"C–Ir–C": [90], "C–Ir–C5Me5": [135]}, "zero_point_energy_eV": 6.577, "atoms_Å": "Ir 0.000 0.000 0.000; C 1.142 -2.634 -1.814; C 0.567 -2.145 -0.517; C 1.296 -1.762 0.642; C 2.788 -1.769 0.803; C 0.334 -1.427 1.678; C 0.681 -1.055 3.091; C -0.989 -1.672 1.176; C -2.268 -1.603 1.958; C -0.848 -2.050 -0.202; C -1.967 -2.451 -1.121; H 0.501 -2.362 -2.664; H 2.137 -2.204 -1.996; H 1.241 -3.733 -1.805; H 3.131 -2.740 1.198; H 3.293 -1.594 -0.157; H 3.118 -0.987 1.500; H 0.824 -1.959 3.705; H 1.610 -0.469 3.135; H -0.115 -0.454 3.552; H -3.115 -1.331 1.313; H -2.495 -2.577 2.424; H -2.206 -0.852 2.757; H -2.897 -1.921 -0.870; H -2.161 -3.534 -1.046; H -1.726 -2.224 -2.169; C -0.709 0.894 -1.469; O -1.166 1.414 -2.390; C 0.635 1.610 0.681; O 1.038 2.590 1.133"}}, {"species": "Ir(C5Me5)(CO)2⁺", "spin": "doublet", "⟨S²⟩_in_ωB97M-V": 0.76, "starts_relaxed": {"by the learned potential": 26, "by DFT": 3}, "in_ωB97X-D3(BJ)": {"parts": [{"part": "Ir", "count": 1, "Hirshfeld_charge_e": 0.18, "Hirshfeld_spin": 0.41}, {"part": "C5Me5", "count": 1, "distances_Å": {"Ir–C": [2.201, 2.201, 2.223, 2.223, 2.245]}, "Hirshfeld_charge_e": 0.6, "Hirshfeld_spin": 0.36}, {"part": "CO", "count": 2, "distances_Å": {"Ir–C": 1.927}, "Hirshfeld_charge_e": 0.11, "Hirshfeld_spin": 0.11}], "angles_degrees": {"C–Ir–C": [96], "C–Ir–C5Me5": [131]}, "zero_point_energy_eV": 6.572, "atoms_Å": "Ir 0.000 0.000 0.000; C 1.185 -2.493 -1.876; C 0.594 -2.065 -0.570; C 1.330 -1.676 0.603; C 2.819 -1.630 0.731; C 0.375 -1.399 1.657; C 0.712 -1.053 3.078; C -0.945 -1.681 1.150; C -2.220 -1.604 1.923; C -0.817 -2.029 -0.244; C -1.938 -2.453 -1.148; H 0.504 -2.295 -2.714; H 2.138 -1.984 -2.073; H 1.378 -3.578 -1.850; H 3.189 -2.621 1.040; H 3.298 -1.372 -0.223; H 3.139 -0.902 1.489; H 0.829 -1.977 3.667; H 1.653 -0.491 3.145; H -0.080 -0.453 3.545; H -3.070 -1.347 1.278; H -2.429 -2.587 2.378; H -2.158 -0.866 2.734; H -2.871 -1.927 -0.907; H -2.118 -3.534 -1.032; H -1.700 -2.264 -2.203; C -0.550 0.789 -1.669; O -0.872 1.188 -2.681; C 0.923 1.560 0.653; O 1.511 2.434 1.073"}}, {"species": "Ir(C5Me5)(CO)2⁻", "spin": "doublet", "⟨S²⟩_in_ωB97M-V": 0.76, "starts_relaxed": {"by the learned potential": 22, "by DFT": 3}, "in_ωB97X-D3(BJ)": {"parts": [{"part": "Ir", "count": 1, "Hirshfeld_charge_e": 0.03, "Hirshfeld_spin": 0.29}, {"part": "C5Me5", "count": 1, "distances_Å": {"Ir–C": [2.363, 2.4, 2.461, 2.52, 2.587]}, "Hirshfeld_charge_e": -0.46, "Hirshfeld_spin": 0.26}, {"part": "CO", "count": 1, "distances_Å": {"Ir–C": 1.852}, "Hirshfeld_charge_e": -0.3, "Hirshfeld_spin": 0.31}, {"part": "CO", "count": 1, "distances_Å": {"Ir–C": 1.814}, "Hirshfeld_charge_e": -0.27, "Hirshfeld_spin": 0.14}], "angles_degrees": {"C–Ir–C": [98], "C–Ir–C5Me5": [127, 135]}, "zero_point_energy_eV": 6.44, "atoms_Å": "Ir 0.000 0.000 0.000; C 1.051 -2.899 -1.779; C 0.476 -2.429 -0.472; C 1.205 -1.965 0.667; C 2.700 -1.940 0.823; C 0.251 -1.634 1.689; C 0.582 -1.215 3.094; C -1.063 -1.885 1.171; C -2.349 -1.750 1.939; C -0.916 -2.415 -0.150; C -2.014 -2.740 -1.119; H 0.436 -2.559 -2.627; H 2.066 -2.503 -1.933; H 1.109 -4.003 -1.829; H 3.082 -2.884 1.256; H 3.198 -1.790 -0.147; H 3.017 -1.117 1.480; H 0.727 -2.087 3.760; H 1.503 -0.613 3.122; H -0.220 -0.594 3.522; H -3.192 -1.523 1.269; H -2.598 -2.676 2.493; H -2.289 -0.929 2.669; H -2.993 -2.791 -0.618; H -1.843 -3.709 -1.617; H -2.084 -1.965 -1.906; C -0.761 0.732 -1.521; O -1.121 1.466 -2.370; C 0.673 1.528 0.709; O 1.045 2.591 1.042"}}], "notes_on_the_results": {"doubts": ["ωB97M-V lies 0.36 eV outside the other functionals' range for e⁻ + Ir(C5Me5)(CO)2 → Ir(CO)2⁻ + C5Me5⁺ + e⁻, so the main value is unsure. In smaller compounds of transition metals where it did so, CCSD(T) usually lay towards the others.", "The triplet of Ir(CO)2⁺ lies too close to its singlet to be sure of its spin.", "The singlet of Ir(C5Me5)(CO) lies too close to its triplet to be sure of its spin."]}, "run_times": ["ωB97X-D3(BJ) relaxations of a neutral species, with its vibrations, and its single points in four functionals and with spin–orbit coupling, and its ions at that structure, its Hartree–Fock orbitals and its dipole in small fields, in PySCF, 2 runs (28 to 30 atoms): 3,288 to 4,342 s each on 16 vCPUs (Intel Xeon).", "search over the ions' shapes, conformers and spins, with the learned potential OrbMol-v2, 4 runs (5 to 30 atoms): 35 to 233 s each on 4 vCPUs (AMD EPYC).", "ωB97X-D3(BJ) relaxations of a cation, with its vibrations, and its single points in four functionals and with spin–orbit coupling, in PySCF, 2 runs (28 to 30 atoms): 4,124 to 4,930 s each on 16 vCPUs (AMD EPYC, Intel Xeon).", "ωB97X-D3(BJ) relaxations of an anion, with its vibrations, and its single points in four functionals and with spin–orbit coupling, in PySCF, 2 runs (28 to 30 atoms): 4,948 to 9,852 s each on 16 vCPUs (AMD EPYC).", "ωB97X-D3(BJ) relaxations of a neutral species, with its vibrations, and its single points in four functionals and with spin–orbit coupling, and its ions at that structure, its Hartree–Fock orbitals and its dipole in small fields, in PySCF, 2 runs (2 to 5 atoms): 21 to 746 s each on 4 vCPUs (AMD EPYC).", "ωB97X-D3(BJ) relaxations of a cation, with its vibrations, and its single points in four functionals and with spin–orbit coupling, in PySCF, 2 runs (2 to 5 atoms): 26 to 709 s each on 4 vCPUs (AMD EPYC).", "ωB97X-D3(BJ) relaxations of an anion, with its vibrations, and its single points in four functionals and with spin–orbit coupling, in PySCF (5 atoms): 596 s on 4 vCPUs (AMD EPYC).", "ωB97X-D3(BJ) relaxations of a neutral species, with its vibrations, and its single points in four functionals and with spin–orbit coupling, and its ions at that structure, its Hartree–Fock orbitals and its dipole in small fields, in PySCF (25 atoms): 2,127 s on 8 vCPUs (AMD EPYC).", "ωB97X-D3(BJ) relaxations of a cation, with its vibrations, and its single points in four functionals and with spin–orbit coupling, in PySCF (25 atoms): 1,708 s on 8 vCPUs (AMD EPYC).", "ωB97X-D3(BJ) relaxations of an anion, with its vibrations, and its single points in four functionals and with spin–orbit coupling, in PySCF (25 atoms): 1,566 s on 8 vCPUs (AMD EPYC).", "ωB97X-D3(BJ) relaxations of an anion, in PySCF (2 atoms): 14 s on 4 vCPUs (AMD EPYC)."]}